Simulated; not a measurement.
{"material": "La(111) on Mo₂N(101) (anti-anatase structure)", "family": "metal films on ceramics with which they would react", "design": {"metal": "La(111)", "substrate": "Mo2N(101)"}, "interface": "La(111) on Mo₂N(101) (anti-anatase structure)", "metal_structure": "fcc", "model": "A clean film on a clean face, at 0 K. It is strained to a common cell with at least six of its atoms to a layer, and never to a smaller one or a multiple of that, even where the two lattices match, so it usually meets the face at many different sites. The work of adhesion is the work to part them, or twice the metal's surface energy if that is less. The contact angle follows from it by the Young–Dupré equation.", "method": "r²SCAN+rVV10 with PAW at 450 eV, in the DFT code. The learned potential PET-MAD searched for the face's reconstruction and the film's placing, and DFT relaxed the lowest that it found, with the ceramic's lower half held and the film's outer layers rigid. There is no dipole correction. Each material's crystal and surface energy, and an insulator's band edges, were calculated once beforehand, and aren't among this design's timed runs.", "check_against_measurements": {"summary": "This method failed its check. On 45 pairs that would react, changes in the work of adhesion were 1.3 J/m² from those of liquid drops, mostly read at second hand, where 0.45 was allowed and predicting none gives 0.94. Under half of the large changes had the right sign. The drops' works were divided by 0.78, for temperature. A real drop lies on the products of its reaction, while this film lies on the unreacted crystal. The angle was not scored, and the height and any barrier are unchecked.", "properties": {}}, "known_limit": "The work to part is the strained film's, while the metal's surface energy is the unstrained one. The contact angle, the cap on the work of adhesion and any interface energy therefore mix the two, and may be biased where the strain changes the film's area by over 5%, as it does in this cell. The size of that bias wasn't calculated.", "caution": "Some of these results are doubtful; see the notes after them.", "work_of_adhesion_J_per_m2": 1.7, "work_to_part_J_per_m2": 3.45, "work_to_part_before_sides_relax_J_per_m2": 4.22, "work_to_part_by_PET_MAD_J_per_m2": 3.16, "given_back_as_sides_relax_J_per_m2": {"film": 0.42, "ceramic": 0.35}, "contact_angle_degrees": 0, "metal_surface_energy_J_per_m2": 0.85, "ceramic_surface_energy_mean_of_both_faces_J_per_m2": 2.63, "first_layer_above_highest_ceramic_atom_angstrom": 1.47, "first_layer_to_nearest_ceramic_atom": {"La–Mo": {"least_angstrom": 2.8, "mean_angstrom": 3.03, "film_atoms": 6, "film_atoms_near_the_least": 5, "near_means_within_angstrom": 0.35}, "La–N": {"least_angstrom": 2.35, "mean_angstrom": 2.52, "film_atoms": 6, "film_atoms_near_the_least": 5, "near_means_within_angstrom": 0.35}}, "in_the_top_angstrom_of_a_cell_of_the_bare_face": "1 N and 1 Mo", "area_angstrom2": 76.2, "film_principal_strains": [0.058, 0.0136], "angle_as_laid_between_film_shortest_in_plane_bond_and_face_shortest_repeat_degrees": 22.9, "k_mesh": [3, 3, 1], "crystals": ["Mo₂N is indexed in I41/amd, with a = 4.248 Å, c = 7.903 Å, as DFT relaxed it. It started from the Crystallography Open Database's entry 1541975, which PET-MAD relaxed first."], "structure_relaxed_by_PET_MAD": {"cell_angstrom": [[-6.781, -3.839, 0.0], [6.292, -7.678, 0.0], [0.0, 0.0, 32.066]], "elements": ["Mo", "Mo", "Mo", "Mo", "N", "N", "N", "N", "N", "N", "N", "N", "Mo", "Mo", "Mo", "Mo", "Mo", "Mo", "Mo", "Mo", "Mo", "Mo", "Mo", "Mo", "Mo", "Mo", "Mo", "Mo", "N", "N", "N", "N", "N", "N", "N", "N", "Mo", "Mo", "Mo", "Mo", "Mo", "Mo", "Mo", "Mo", "Mo", "Mo", "Mo", "Mo", "Mo", "Mo", "Mo", "Mo", "N", "N", "N", "N", "N", "N", "N", "N", "Mo", "Mo", "Mo", "Mo", "Mo", "Mo", "Mo", "Mo", "Mo", "Mo", "Mo", "Mo", "La", "La", "La", "La", "La", "La", "La", "La", "La", "La", "La", "La", "La", "La", "La", "La", "La", "La", "La", "La", "La", "La", "La", "La"], "positions_angstrom": [[0.931, -7.499, 5.693], [2.749, -3.659, 5.693], [-2.215, -3.659, 5.693], [5.895, -7.499, 5.693], [1.841, -5.582, 5.5], [-3.122, -5.582, 5.5], [-1.305, -1.743, 5.5], [0.024, -9.421, 5.5], [-0.752, -6.705, 6.407], [1.065, -2.866, 6.407], [-3.898, -2.866, 6.407], [4.211, -6.705, 6.407], [0.201, -4.809, 6.519], [-4.762, -4.809, 6.519], [3.347, -8.648, 6.519], [-1.616, -8.648, 6.519], [-2.34, -5.95, 7.386], [-0.522, -2.111, 7.386], [0.806, -9.79, 7.386], [2.624, -5.95, 7.386], [0.314, -7.211, 8.244], [2.132, -3.372, 8.244], [-2.832, -3.372, 8.244], [5.278, -7.211, 8.244], [-0.308, -4.564, 9.161], [-5.272, -4.564, 9.161], [2.838, -8.403, 9.161], [-2.126, -8.403, 9.161], [-1.33, -6.432, 9.241], [0.487, -2.593, 9.241], [-4.476, -2.593, 9.241], [3.633, -6.432, 9.241], [1.153, -7.596, 10.17], [2.971, -3.756, 10.17], [-1.993, -3.756, 10.17], [6.117, -7.596, 10.17], [1.974, -5.634, 10.222], [-2.989, -5.634, 10.222], [-1.172, -1.795, 10.222], [0.157, -9.474, 10.222], [-0.542, -6.831, 11.224], [1.303, -2.92, 11.194], [-3.692, -2.966, 11.207], [4.417, -6.793, 11.171], [-0.886, -4.244, 11.928], [-5.899, -4.236, 12.018], [2.186, -8.07, 12.025], [-2.757, -8.131, 12.012], [1.318, -5.358, 12.948], [-3.39, -5.412, 12.823], [-1.797, -1.487, 12.838], [-0.447, -9.224, 12.953], [0.514, -7.358, 12.992], [2.344, -3.478, 12.902], [-2.576, -3.481, 12.91], [5.431, -7.297, 12.919], [-0.976, -5.318, 15.904], [1.705, -0.683, 15.518], [2.413, -9.439, 16.06], [3.404, -5.514, 15.872], [-0.976, -6.684, 14.211], [0.878, -2.43, 13.954], [-4.115, -3.054, 14.177], [3.752, -6.564, 13.996], [1.507, -8.063, 14.804], [-3.57, -7.716, 14.675], [-1.271, -3.917, 14.507], [-6.793, -3.839, 14.708], [1.248, -5.491, 15.574], [-3.278, -5.437, 15.664], [-1.936, -1.585, 15.37], [-1.293, -8.993, 15.51], [-3.455, -8.004, 17.995], [-7.117, -10.542, 17.711], [-3.196, -11.292, 17.385], [-6.034, -6.333, 17.101], [-6.122, -14.145, 17.404], [-9.162, -7.483, 17.666], [-3.804, -6.013, 20.45], [-7.092, -8.095, 20.768], [-4.194, -10.065, 20.86], [-0.912, -12.204, 20.639], [-7.625, -12.181, 20.8], [-4.261, -13.879, 20.933], [-5.925, -2.525, 23.546], [-9.315, -4.444, 23.546], [-6.088, -6.364, 23.546], [-2.86, -8.284, 23.546], [-9.478, -8.284, 23.546], [-6.251, -10.203, 23.546], [-3.882, -6.364, 26.566], [-7.272, -8.284, 26.566], [-4.044, -10.203, 26.566], [-7.109, -4.444, 26.566], [-7.435, -12.123, 26.566], [-10.5, -6.364, 26.566]]}, "structure_relaxed_by_DFT": {"cell_angstrom": [[-6.781, -3.839, 0.0], [6.292, -7.678, 0.0], [0.0, 0.0, 32.066]], "elements": ["Mo", "Mo", "Mo", "Mo", "N", "N", "N", "N", "N", "N", "N", "N", "Mo", "Mo", "Mo", "Mo", "Mo", "Mo", "Mo", "Mo", "Mo", "Mo", "Mo", "Mo", "Mo", "Mo", "Mo", "Mo", "N", "N", "N", "N", "N", "N", "N", "N", "Mo", "Mo", "Mo", "Mo", "Mo", "Mo", "Mo", "Mo", "Mo", "Mo", "Mo", "Mo", "Mo", "Mo", "Mo", "Mo", "N", "N", "N", "N", "N", "N", "N", "N", "Mo", "Mo", "Mo", "Mo", "Mo", "Mo", "Mo", "Mo", "Mo", "Mo", "Mo", "Mo", "La", "La", "La", "La", "La", "La", "La", "La", "La", "La", "La", "La", "La", "La", "La", "La", "La", "La", "La", "La", "La", "La", "La", "La"], "positions_angstrom": [[0.931, -7.499, 5.693], [2.749, -3.659, 5.693], [-2.215, -3.659, 5.693], [5.895, -7.499, 5.693], [1.841, -5.582, 5.5], [-3.122, -5.582, 5.5], [-1.305, -1.743, 5.5], [0.024, -9.421, 5.5], [-0.752, -6.705, 6.407], [1.065, -2.866, 6.407], [-3.898, -2.866, 6.407], [4.211, -6.705, 6.407], [0.201, -4.809, 6.519], [-4.762, -4.809, 6.519], [3.347, -8.648, 6.519], [-1.616, -8.648, 6.519], [-2.34, -5.95, 7.386], [-0.522, -2.111, 7.386], [0.806, -9.79, 7.386], [2.624, -5.95, 7.386], [0.314, -7.211, 8.244], [2.132, -3.372, 8.244], [-2.832, -3.372, 8.244], [5.278, -7.211, 8.244], [-0.308, -4.564, 9.161], [-5.272, -4.564, 9.161], [2.838, -8.403, 9.161], [-2.126, -8.403, 9.161], [-1.33, -6.432, 9.241], [0.487, -2.593, 9.241], [-4.476, -2.593, 9.241], [3.633, -6.432, 9.241], [1.153, -7.596, 10.17], [2.971, -3.756, 10.17], [-1.993, -3.756, 10.17], [6.117, -7.596, 10.17], [1.974, -5.634, 10.222], [-2.989, -5.634, 10.222], [-1.172, -1.795, 10.222], [0.157, -9.474, 10.222], [-0.518, -6.824, 11.203], [1.308, -2.943, 11.173], [-3.679, -2.958, 11.182], [4.432, -6.783, 11.154], [-0.919, -4.279, 11.934], [-5.904, -4.215, 12.008], [2.179, -8.081, 12.015], [-2.759, -8.108, 12.004], [1.296, -5.33, 12.903], [-3.531, -5.342, 12.795], [-1.841, -1.449, 12.841], [-0.458, -9.223, 12.932], [0.512, -7.354, 12.984], [2.324, -3.459, 12.881], [-2.601, -3.468, 12.893], [5.414, -7.285, 12.922], [-0.995, -5.29, 15.892], [1.68, -0.68, 15.487], [2.362, -9.415, 16.041], [3.366, -5.509, 15.819], [-1.019, -6.637, 14.124], [0.85, -2.489, 13.952], [-4.158, -2.967, 14.134], [3.716, -6.57, 13.952], [1.463, -8.034, 14.789], [-3.593, -7.68, 14.667], [-1.313, -3.881, 14.504], [-6.82, -3.842, 14.715], [1.221, -5.451, 15.53], [-3.301, -5.417, 15.633], [-1.978, -1.642, 15.381], [-1.351, -8.981, 15.465], [-3.508, -8.014, 17.963], [-7.145, -10.688, 17.59], [-3.26, -11.301, 17.314], [-6.035, -6.351, 17.027], [-6.106, -14.182, 17.381], [-9.099, -7.539, 17.775], [-3.936, -5.953, 20.566], [-7.142, -8.171, 20.726], [-4.238, -10.079, 20.783], [-0.966, -12.213, 20.627], [-7.641, -12.165, 20.888], [-4.359, -13.698, 20.818], [-5.958, -2.568, 23.706], [-9.349, -4.487, 23.706], [-6.122, -6.407, 23.706], [-2.894, -8.326, 23.706], [-9.512, -8.326, 23.706], [-6.284, -10.246, 23.706], [-3.915, -6.407, 26.726], [-7.306, -8.326, 26.726], [-4.078, -10.246, 26.726], [-7.143, -4.487, 26.726], [-7.469, -12.166, 26.726], [-10.534, -6.407, 26.726]]}, "work_of_adhesion_is_capped": "The calculated work to part is larger than the metal's own work of cohesion, so the work of adhesion is the latter. The work to part is the interface's, and a margin of under about 0.1 J/m² doesn't settle which would break first.", "notes_on_the_results": {"warnings": ["The first layer's atoms have moved sideways against one another by 0.7 Å in rms, so that layer has turned or rearranged under the rest of the film, and the results are for that structure. In PET-MAD this placing takes 3.16 J/m² to part, against a median of 3.16 for all 16.", "The ceramic's top, from which the height is taken, is at its highest N, and 0.25 Å above the bare face's. Of the atoms in its outer 1 Å, 2 of 4 N have risen by 0.19 to 0.38 Å and 1 of 4 Mo has risen by 0.13 Å. The rest have kept their heights within 0.1 Å.", "Relaxed from where they part, the two sides would give 3.53 J/m². The work to part is less, since a side lies lower when it's relaxed as it was first made.", "By PET-MAD's energies of known phases, these two would react, by 0.56 eV an atom. This is their contact before any new phase has grown."]}, "run_times": ["search of a film's placings with PET-MAD (96 atoms): 104 s on 16 vCPUs (AMD EPYC).", "r²SCAN+rVV10 relaxation of a slab, 5 runs (24 to 96 atoms): 38 to 745 s each on 16 vCPUs (AMD EPYC, Intel Xeon)."]}